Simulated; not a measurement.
{"formula": "K2Pd(CN)4", "space_group": "P2_1/c", "property": "electronic permittivity and Born charges", "method": {"name": "HSE06 perturbation theory, with the ions held, on the structure from r²SCAN", "program": "dft", "known_error": "In our tests of HSE06 on 19 crystals without moments, the electronic permittivity was typically 2% from the measured one, and at worst 35% too low."}, "notes": ["The indices and the reflectance, at normal incidence, hold well below the gap and above the vibrations, and the polarisability is by Clausius and Mossotti's relation. A single permittivity is a mean over directions, and the single index and the reflectance follow from the mean electronic permittivity. The principal indices are listed lowest first, and the birefringence is their spread.", "Tensors have x along a and y in the plane of a and b, and a Born tensor is that of the atom at its site's listed position, with a row for each direction of the field. An element's sites are numbered in the structure's order.", "The structure's stability wasn't tested in HSE06.", "The remaining notes are on the crystal's structure and ground state.", "The gap in r²SCAN is typically 20 to 30% too narrow, by our tests."], "structure": {"cell": {"a": 4.304, "b": 7.831, "c": 13.279, "beta": 93.23}, "sites": [["K", "4e", 0.2791, 0.0468, 0.6551], ["Pd", "2a", 0, 0, 0], ["C", "4e", 0.157, 0.221, 0.9504], ["C", "4e", 0.1601, 0.6228, 0.3832], ["N", "4e", 0.2452, 0.1464, 0.425], ["N", "4e", 0.2472, 0.7004, 0.3155]], "relaxed_in": "r²SCAN", "starting_structure": "a calculated one from the Materials Project"}, "values": {"electronic_permittivity": 2.32, "refractive_index": 1.52, "principal_refractive_indices": [1.397, 1.562, 1.602], "birefringence": 0.204, "reflectance_below_the_gap": 0.043, "electronic_polarisability_Å3_per_formula_unit": 16.3, "electronic_permittivity_tensor": [[2.11, 0, -0.23], [0, 2.57, 0], [-0.23, 0, 2.28]], "born_charges_e": [{"site": "K", "mean": 1.2, "tensor": [[1.14, 0.03, -0.02], [0.01, 1.3, 0.01], [-0.02, -0.16, 1.16]]}, {"site": "Pd", "mean": -0.05, "tensor": [[0.21, -0.09, 0.3], [-0.08, -0.23, -0.05], [0.24, -0.05, -0.13]]}, {"site": "C1", "mean": 0.3, "tensor": [[0.09, 0.17, -0.19], [0.16, 0.6, -0.06], [-0.18, -0.1, 0.2]]}, {"site": "C2", "mean": 0.3, "tensor": [[0.08, 0.04, -0.27], [0.03, 0.38, -0.19], [-0.23, -0.19, 0.42]]}, {"site": "N1", "mean": -0.89, "tensor": [[-0.72, 0.25, 0.09], [0.22, -1.3, -0.23], [0.1, -0.23, -0.65]]}, {"site": "N2", "mean": -0.88, "tensor": [[-0.71, -0.13, 0.25], [-0.14, -0.86, 0.27], [0.21, 0.23, -1.06]]}]}, "ground_state": {"method": "r²SCAN", "program": "dft", "energy_above_hull_meV_per_atom": 94, "magnetic_order": "none"}, "run_times": {"this_property": ["HSE06 single point (22 atoms, 6 k-points): 23 s on 16 vCPUs (Intel Xeon).", "HSE06 DFPT permittivity and Born charges with their ground state (22 atoms, 6 k-points, further k-points of its own for the field's response): 81 s on 16 vCPUs (Intel Xeon).", "Together these used 28 vCPU-minutes."]}}